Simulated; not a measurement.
{"material": "amorphous SiO₂/largely crystalline HfO₂ with an oxide layer of 75% Ba and 25% Pb", "family": "dipole layers between amorphous silica and largely crystalline hafnia", "design": {"dopant": "Pb", "codopant": "Ba", "share": 75}, "added_cations_1e14_per_cm2": {"Ba": 5.44, "Pb": 1.81}, "method": "Learned potentials made this structure. NEP89 quenched the two films, and PET-MAD relaxed them, and then, with every mass set to 25 u, melted the middle of the stack at 5000 K, held it at 3200 K for 4.5 ps, cooled it to 1400 K in 9 ps and then to 100 K, and relaxed it. r²SCAN at 500 eV (PAW, Γ point, dipole correction) then relaxed it for up to 12 steps, towards 0.12 eV/Å. Atoms tagged 0 stayed where the potentials put them, and those tagged 2 moved as one body. The undoped stacks' and crystalline oxides' values were calculated beforehand in the DFT code, with the same PAW files. A threshold shift is the vacuum step of a blank, which is the same stack with a layer of HfO₂, less this stack's.", "check_against_measurements": "This method missed its check: for six elements, differences between mean shifts were 0.32 V off, where 0.25 was allowed and predicting no change gives 0.44. That supports a large change's direction, and not its size. The other quantities are unchecked. No measured shift was compared for Ba. No measured shift was compared for Pb.", "limits": "There is no silicon channel, gate metal or fixed charge, and the layer was put at the interface by hand. The potentials have no explicit long-range electrostatics. PET-MAD's energies favour large dipoles more than r²SCAN's do, so it probably exaggerates differences between layers. The slab's free faces can set its gap. The melt's height is fixed by an assumed volume for each oxide, which the added thickness mostly repeats.", "note": "This is one small glass. Its step scatters from glass to glass by 0.6 to 1.2 V, depending on the layer, so only the mean of many is a prediction. A state's shares are as the DFT code divides it among the atoms, and another division would give other shares.", "zero_of_the_shifts": "The blank only adds HfO₂ to HfO₂, which should shift nothing, yet its vacuum step lies 0.26 ± 0.05 V from that of the stack with no layer, for an unknown cause. So the zero of these shifts is unsure by about that much, and those from the blank were mostly more negative than the measured ones.", "threshold_shift_of_all_cells_V": {"mean": -1.368, "standard_error": 0.085, "cells": 128, "mean_from_the_stack_with_no_layer": -1.103}, "r2SCAN": {"vacuum_step_hafnia_less_silica_eV": -1.041, "slab_gap_eV": 3.188, "highest_filled_state_shares": {"O": 0.95, "Si": 0.04, "Hf": 0.0, "Ba": 0.01, "Pb": 0.0}, "lowest_empty_state_shares": {"O": 0.43, "Si": 0.03, "Hf": 0.0, "Ba": 0.02, "Pb": 0.52}, "threshold_shift_V": 0.025, "largest_force_left_eV_per_angstrom": 0.073, "dopants": {"Ba": {"effective_coordination_number": 6.15, "oxygen_bond_angstrom": 2.775, "share_of_its_oxygens_on_Si": 0.85, "share_of_its_oxygens_on_Hf": 0.33}, "Pb": {"effective_coordination_number": 4.17, "oxygen_bond_angstrom": 2.442, "share_of_its_oxygens_on_Si": 1.0, "share_of_its_oxygens_on_Hf": 0.0}}, "Si_O_Si_bridges": 39, "oxygens_on_one_Si": 18, "O_O_bonds": 0}, "structure_from_the_learned_potentials": {"cell_angstrom": [10.5, 10.5, 30.0], "elements": "O Si O O O Si Si Si Si O O Si O O O O Si O O O O O O Si O Si O O O O O Si O O O O Si O O Si O O Si O Si Si O O O Si Si Si Si O Si Si O Si O O O Si Si O O O O O O O O O O Hf O O O Hf Hf Hf O O O Hf O O O O Hf Hf Hf Hf O Hf Hf O O O O O Hf Hf O O O Hf Hf Hf O O O O O O O Hf O O O O O O O Hf O O Hf Hf Hf O O Hf O O O O Hf O O O O O O Hf Ba O O Pb O Ba Ba O O Pb O O O Ba Ba Ba", "tags": "1001110111111100000110001101011101111010101110000101000111010000011100012222111221212111111121221122212122212222111211122112121221112211221122121111111111111111", "positions_angstrom": [[4.203, 1.037, 12.313], [4.524, 10.298, 6.007], [1.972, 4.996, 6.553], [3.212, 0.15, 9.894], [1.674, 4.819, 10.767], [2.767, 5.263, 14.85], [3.104, 3.962, 7.123], [0.03, 7.855, 12.381], [4.266, 0.404, 13.881], [0.471, 8.145, 10.801], [9.457, 7.711, 17.094], [1.316, 10.363, 13.422], [3.095, 2.628, 10.536], [2.546, 2.328, 17.082], [4.598, 0.019, 7.645], [3.506, 0.895, 5.344], [0.924, 6.164, 7.018], [7.426, 4.479, 6.4], [9.435, 8.549, 8.717], [0.265, 6.252, 12.579], [5.312, 9.689, 13.879], [1.912, 10.171, 6.948], [0.801, 6.593, 8.587], [9.848, 1.529, 6.351], [1.18, 8.752, 13.15], [8.246, 6.578, 17.003], [3.828, 8.836, 5.783], [8.132, 3.748, 13.96], [4.62, 3.964, 6.456], [9.124, 8.36, 12.886], [4.248, 5.027, 10.929], [10.291, 7.445, 9.524], [3.237, 8.404, 8.301], [6.208, 3.831, 12.133], [3.781, 6.487, 15.136], [0.458, 3.53, 12.744], [3.015, 1.115, 11.176], [7.57, 10.186, 7.6], [8.594, 4.18, 11.245], [2.565, 8.672, 6.827], [5.169, 3.017, 16.996], [9.697, 3.078, 6.758], [7.786, 3.38, 12.472], [2.754, 10.367, 14.174], [5.686, 5.297, 11.567], [2.15, 1.126, 6.227], [9.974, 0.565, 7.664], [9.91, 5.659, 6.634], [6.497, 2.114, 6.987], [3.072, 4.25, 10.165], [7.138, 0.727, 6.417], [3.842, 2.593, 16.157], [8.919, 4.444, 7.106], [8.658, 4.427, 8.724], [4.135, 9.626, 8.93], [8.202, 5.219, 10.057], [5.388, 9.302, 9.828], [1.146, 4.906, 12.338], [6.092, 4.233, 8.602], [1.621, 0.693, 11.961], [2.488, 2.455, 7.123], [8.942, 10.105, 8.482], [6.124, 3.7, 7.059], [1.508, 7.546, 6.344], [8.492, 1.073, 5.572], [6.776, 5.877, 10.494], [8.582, 0.254, 9.904], [9.135, 6.518, 10.152], [3.309, 4.565, 8.588], [6.03, 0.002, 5.471], [0.724, 1.404, 5.494], [5.651, 6.374, 12.757], [3.652, 2.704, 22.838], [5.402, 3.82, 23.12], [0.155, 5.23, 22.638], [5.395, 5.191, 24.588], [2.205, 6.653, 20.504], [7.188, 10.459, 20.46], [7.208, 5.428, 20.396], [7.154, 1.237, 24.229], [7.152, 10.48, 22.647], [1.909, 1.353, 20.673], [1.901, 10.441, 24.601], [5.38, 3.043, 19.003], [7.149, 7.954, 22.83], [5.373, 9.689, 20.972], [1.847, 9.36, 21.043], [0.111, 9.442, 19.056], [1.768, 8.193, 19.269], [3.539, 0.048, 20.517], [0.17, 5.298, 20.53], [2.043, 2.787, 19.132], [3.64, 5.231, 22.638], [8.631, 2.476, 18.918], [8.905, 3.819, 23.122], [8.898, 5.194, 24.589], [1.349, 5.225, 15.623], [5.456, 3.989, 20.959], [8.907, 10.441, 24.599], [5.402, 10.442, 24.602], [5.399, 9.072, 23.129], [3.756, 5.415, 20.576], [3.649, 10.48, 22.645], [3.387, 9.34, 18.938], [0.154, 2.704, 22.84], [3.645, 6.482, 24.223], [1.902, 3.821, 23.126], [0.148, 0.381, 20.513], [0.154, 10.482, 22.641], [0.148, 7.956, 22.833], [5.406, 2.384, 24.649], [1.894, 7.634, 24.653], [9.047, 4.061, 20.765], [5.409, 6.455, 20.124], [6.708, 1.523, 19.292], [3.653, 1.235, 24.229], [8.816, 1.26, 20.576], [0.091, 6.83, 19.182], [8.008, 1.848, 12.028], [1.905, 2.384, 24.656], [5.4, 7.632, 24.651], [2.108, 7.222, 17.556], [7.031, 7.018, 16.076], [7.147, 6.484, 24.218], [7.675, 6.591, 18.566], [7.145, 5.23, 22.634], [8.965, 8.086, 19.392], [8.9, 9.072, 23.125], [0.154, 1.233, 24.229], [3.638, 4.274, 18.958], [0.741, 4.482, 18.607], [0.548, 6.019, 17.289], [7.156, 2.705, 22.835], [8.895, 7.634, 24.65], [0.172, 1.948, 19.053], [1.851, 4.049, 20.958], [1.898, 9.072, 23.126], [3.647, 7.955, 22.839], [3.962, 1.691, 19.433], [8.796, 6.617, 20.841], [1.899, 5.192, 24.6], [8.903, 2.385, 24.656], [8.895, 9.302, 21.031], [0.148, 6.486, 24.223], [10.247, 3.005, 15.279], [9.11, 5.242, 16.69], [4.455, 1.514, 15.057], [10.036, 1.996, 10.955], [7.421, 9.295, 18.838], [8.725, 9.975, 15.761], [6.248, 1.779, 9.862], [2.499, 5.233, 13.237], [0.116, 0.507, 14.228], [3.849, 7.76, 13.257], [3.554, 3.875, 15.168], [8.701, 1.741, 17.132], [7.203, 4.04, 18.877], [7.066, 8.665, 11.57], [5.214, 7.879, 17.864], [6.164, 4.831, 15.065]]}, "structure_after_r2SCAN": {"cell_angstrom": [10.5, 10.5, 30.0], "elements": "O Si O O O Si Si Si Si O O Si O O O O Si O O O O O O Si O Si O O O O O Si O O O O Si O O Si O O Si O Si Si O O O Si Si Si Si O Si Si O Si O O O Si Si O O O O O O O O O O Hf O O O Hf Hf Hf O O O Hf O O O O Hf Hf Hf Hf O Hf Hf O O O O O Hf Hf O O O Hf Hf Hf O O O O O O O Hf O O O O O O O Hf O O Hf Hf Hf O O Hf O O O O Hf O O O O O O Hf Ba O O Pb O Ba Ba O O Pb O O O Ba Ba Ba", "tags": "1001110111111100000110001101011101111010101110000101000111010000011100012222111221212111111121221122212122212222111211122112121221112211221122121111111111111111", "positions_angstrom": [[4.342, 1.041, 12.197], [4.524, 10.298, 6.007], [1.972, 4.996, 6.553], [3.216, 0.182, 9.84], [1.753, 4.91, 10.72], [3.098, 5.312, 14.66], [3.104, 3.962, 7.123], [0.149, 7.933, 12.366], [4.459, 0.409, 13.753], [0.55, 8.2, 10.771], [9.79, 8.08, 16.73], [1.488, 10.395, 13.407], [3.143, 2.664, 10.528], [2.864, 2.531, 16.803], [4.598, 0.019, 7.645], [3.506, 0.895, 5.344], [0.924, 6.164, 7.018], [7.426, 4.479, 6.4], [9.435, 8.549, 8.717], [0.352, 6.326, 12.574], [5.497, 9.689, 13.733], [1.912, 10.171, 6.948], [0.801, 6.593, 8.587], [9.848, 1.529, 6.351], [1.328, 8.788, 13.132], [8.584, 6.964, 16.605], [3.828, 8.836, 5.783], [8.323, 3.735, 13.931], [4.62, 3.964, 6.456], [9.255, 8.488, 12.855], [4.356, 5.011, 10.901], [10.335, 7.477, 9.528], [3.237, 8.404, 8.301], [6.329, 3.842, 12.138], [4.098, 6.538, 14.966], [0.637, 3.607, 12.709], [3.098, 1.143, 11.129], [7.57, 10.186, 7.6], [8.711, 4.15, 11.241], [2.565, 8.672, 6.827], [5.498, 3.177, 16.687], [9.697, 3.078, 6.758], [7.895, 3.361, 12.472], [2.948, 10.408, 14.118], [5.79, 5.282, 11.534], [2.15, 1.126, 6.227], [9.974, 0.565, 7.664], [9.91, 5.659, 6.634], [6.497, 2.114, 6.987], [3.136, 4.279, 10.162], [7.138, 0.727, 6.417], [4.173, 2.706, 15.879], [8.919, 4.444, 7.106], [8.658, 4.427, 8.724], [4.135, 9.626, 8.93], [8.314, 5.212, 10.078], [5.38, 9.304, 9.843], [1.267, 5.004, 12.295], [6.092, 4.233, 8.602], [1.745, 0.714, 11.949], [2.488, 2.455, 7.123], [8.942, 10.105, 8.482], [6.124, 3.7, 7.059], [1.508, 7.546, 6.344], [8.492, 1.073, 5.572], [6.876, 5.845, 10.456], [8.598, 0.251, 9.906], [9.229, 6.52, 10.2], [3.309, 4.565, 8.588], [6.03, 0.002, 5.471], [0.724, 1.404, 5.494], [5.79, 6.412, 12.669], [4.007, 3.044, 22.455], [5.757, 4.161, 22.736], [0.51, 5.571, 22.254], [5.75, 5.532, 24.205], [2.602, 7.016, 20.034], [7.533, 10.768, 20.099], [7.54, 5.777, 20.006], [7.51, 1.578, 23.846], [7.507, 10.822, 22.264], [2.25, 1.676, 20.32], [2.256, 10.782, 24.218], [5.708, 3.362, 18.684], [7.504, 8.295, 22.447], [5.717, 9.993, 20.595], [2.192, 9.68, 20.646], [0.447, 9.786, 18.661], [2.107, 8.561, 18.82], [3.886, 0.358, 20.144], [0.5, 5.641, 20.148], [2.371, 3.106, 18.807], [3.995, 5.572, 22.255], [8.941, 2.812, 18.64], [9.26, 4.16, 22.739], [9.253, 5.535, 24.206], [1.734, 5.247, 15.504], [5.801, 4.347, 20.59], [9.262, 10.782, 24.216], [5.757, 10.783, 24.219], [5.754, 9.413, 22.746], [4.101, 5.755, 20.191], [4.004, 10.82, 22.262], [3.734, 9.697, 18.53], [0.509, 3.045, 22.457], [4.0, 6.823, 23.84], [2.257, 4.162, 22.743], [0.49, 0.701, 20.134], [0.508, 10.823, 22.258], [0.503, 8.297, 22.45], [5.761, 2.725, 24.266], [2.249, 7.975, 24.27], [9.382, 4.397, 20.396], [5.753, 6.796, 19.721], [7.03, 1.884, 19.058], [4.008, 1.576, 23.846], [9.166, 1.568, 20.254], [0.443, 7.176, 18.814], [8.088, 1.822, 12.045], [2.26, 2.725, 24.273], [5.755, 7.973, 24.268], [2.354, 7.623, 17.075], [7.38, 7.443, 15.679], [7.502, 6.826, 23.835], [8.002, 6.933, 18.161], [7.5, 5.571, 22.25], [9.308, 8.432, 18.988], [9.255, 9.413, 22.742], [0.509, 1.574, 23.846], [3.982, 4.605, 18.572], [1.043, 4.81, 18.273], [0.854, 6.34, 16.928], [7.511, 3.046, 22.452], [9.25, 7.975, 24.267], [0.499, 2.28, 18.7], [2.211, 4.406, 20.587], [2.253, 9.413, 22.743], [4.002, 8.296, 22.456], [4.304, 2.028, 19.128], [9.133, 6.95, 20.439], [2.254, 5.533, 24.216], [9.258, 2.726, 24.273], [9.249, 9.617, 20.645], [0.503, 6.827, 23.84], [10.582, 3.093, 15.231], [9.426, 5.621, 16.272], [4.744, 1.506, 14.908], [10.128, 1.953, 11.004], [7.756, 9.643, 18.443], [8.68, 10.2, 15.388], [6.296, 1.769, 9.864], [2.667, 5.395, 13.09], [0.29, 0.583, 14.169], [4.001, 7.803, 13.096], [3.92, 3.916, 14.797], [8.908, 2.031, 16.894], [7.518, 4.389, 18.488], [7.196, 8.604, 11.459], [5.524, 8.214, 17.456], [6.531, 5.047, 15.02]]}, "run_times": ["melt and quench of 2 cells with the learned potential PET-MAD, 64 runs (160 atoms): 2,989 to 5,808 s each on 4 vCPUs (AMD EPYC, Intel Xeon).", "r²SCAN relaxation, 128 runs (160 atoms): 133 to 1,210 s each on 16 vCPUs (AMD EPYC, Intel Xeon).", "HSE06 single point, 4 runs (160 atoms): 426 to 1,100 s each on 16 vCPUs (AMD EPYC, Intel Xeon)."]}